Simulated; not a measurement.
{"formula": "Pd7Au3In", "space_group": "P1", "property": "band gap", "method": {"name": "HSE06, without phonons or spin–orbit coupling", "program": "dft", "known_error": "In our tests HSE06 closed several narrow gaps, of up to 0.3 eV, and an optical one of 0.75 eV. A zero can also be false where the real crystal has a lower symmetry."}, "structure": {"cell": {"a": 4.885, "b": 4.918, "c": 7.465, "alpha": 89.98, "beta": 95.97, "gamma": 99.77}, "sites": [["Pd", "1a", 0, 0, 0], ["Pd", "1a", 0.0852, 0.1823, 0.3657], ["Pd", "1a", 0.268, 0.5444, 0.0923], ["Pd", "1a", 0.3572, 0.727, 0.4587], ["Pd", "1a", 0.6264, 0.2733, 0.5472], ["Pd", "1a", 0.7231, 0.4553, 0.9109], ["Pd", "1a", 0.9045, 0.818, 0.6371], ["Au", "1a", 0.4589, 0.9095, 0.8199], ["Au", "1a", 0.539, 0.0916, 0.1856], ["Au", "1a", 0.817, 0.6374, 0.2761], ["In", "1a", 0.167, 0.3622, 0.7261]], "relaxed_in": "r²SCAN", "starting_structure": "a calculated one from the Alexandria database"}, "values": {"band_gap_eV": 0.0, "band_gap_with_spin_orbit_eV": null}, "ground_state": {"method": "r²SCAN", "program": "dft", "energy_above_hull_meV_per_atom": 6, "band_gap_eV": 0.0, "band_gap_with_spin_orbit_eV": 0.0, "magnetic_order": "none"}, "notes_on_the_results": {"notes": ["HSE06 with spin–orbit coupling wasn't run, since so plain a metal would have no gap with it either."]}, "run_times": {"this_property": ["HSE06 single point with band energies (11 atoms, 96 k-points, bands at 12 k-points): 1.8 min on 16 vCPUs (Intel Xeon)."]}}